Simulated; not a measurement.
{"formula": "GaMo4S8", "space_group": "F-43m", "property": "relaxed structure and ground state", "method": {"name": "vdW-DF2", "program": "VASP 6.6.1", "in_general": "The crystal is relaxed with density functional theory in VASP, a plane-wave PAW code, using vdW-DF2, a nonlocal van der Waals functional, with spin. DFT starts from a learned potential's guess (PET-MAD or PET-OMat) where that lies near the starting structure, and from the starting structure too where the guess goes far. A few collinear magnetic orders are tried wherever a moment survives, and the relaxation keeps the starting symmetry unless such an order lowers it. All this is at 0 K, for perfectly ordered crystals, without zero-point energy, spin–orbit coupling or a Hubbard U. VASP gives the energies, forces and stresses, and our own optimiser moves the atoms and the cell, with the stress corrected for the finite cutoff."}, "caution": "Some of these results are doubtful; see the notes after them.", "values": {"volume_Å3_per_atom": 19.8, "density_g_per_cm3": 4.58, "formation_energy_eV_per_atom": -0.832, "band_gap_eV": 0.26, "least_direct_gap_eV": 0.31, "magnetic_order": "ferromagnetic", "net_spin_moment_μB_per_formula_unit": 1.0, "largest_atomic_spin_moment_μB": 0.18}, "structure": {"cell": {"a": 10.098}, "sites": [["Ga", "4a", 0, 0, 0], ["Mo", "16e", 0.3988, 0.3988, 0.3988], ["S", "16e", 0.135, 0.135, 0.135], ["S", "16e", 0.6323, 0.6323, 0.6323]], "relaxed_in": "vdW-DF2", "starting_structure": "a measured one from the Crystallography Open Database", "before_relaxation": {"space_group": "F-43m", "cell": {"a": 9.74}, "sites": [["Ga", "4a", 0, 0, 0], ["Mo", "16e", 0.3974, 0.3974, 0.3974], ["S", "16e", 0.135, 0.135, 0.135], ["S", "16e", 0.6343, 0.6343, 0.6343]]}}, "measured": ["Measured at an unlisted temperature: a = 9.740 Å (Journal of Solid State Chemistry, 1984; COD 1008242). The relaxed volume is 11.4% larger. In the measured cell, the relaxed fractional coordinates put every atom within 0.04 Å of its measured place."], "notes_on_the_results": {"notes": ["Relaxed GaMo₄S₈: space group F-43m, 13 atoms in the primitive cell, 19.80 Å³ per atom, 4.58 g/cm³", "Neighbours: Ga has 4 S at 2.36 Å [GaS₄ tetrahedron]. Mo has 6 S (3 at 2.40 and 3 at 2.71 Å) and 3 Mo at 2.89 Å [MoS₆ octahedron, uneven bonds, angles 75 to 104°]. S1 has 1 Ga at 2.36 Å and 3 Mo at 2.71 Å. S2 has 3 Mo at 2.40 Å.", "Formation energy: −0.832 eV per atom, from α-Ga (space group Cmce), bcc Mo (space group Im-3m) and orthorhombic S₈ (space group Fddd).", "Magnetism: undecided, since the lowest states are too close to rank with confidence. One has opposed spins and no net moment, and the results here are for another, which is ferromagnetic, with a net moment of 1.00 μB per formula unit (μ₀M = 0.045 T). The moments within atomic spheres, whose radii are about 0.4 of each atom's shortest bond and so grow with it, are Mo 0.18 μB.", "This is the lowest state found from 19 collinear starts. On one structure close to the final one, rougher runs with fewer k-points give the states these energies in meV per Mo, by the share of Mo–Mo pairs that are opposed: parallel, 0; all at 4.27 Å, +0.5. With each relaxed and with the full k-points, the best other state lies 0.5 meV per Mo higher. In the rougher runs, an opposed order at +0.5 meV per Mo has a gap in vdW-DF2 that is 0.05 eV wider than parallel spins'.", "The starting symmetry leaves electrons in a partly filled degenerate level, so strains that split it were tried too, and led to this state.", "Parallel spins gain 18.1 meV per Mo on leaving the crystal's symmetry, under which the electrons share a degenerate level's orbitals equally. That comes from filling some of those orbitals rather than others, together with the distortion, and mostly from the filling if the atoms hardly move.", "That distortion strains the crystal by up to 1.1% and shifts atoms by up to 0.05 Å, which is averaged out in the structure above. Before that averaging, 3/4 of Mo has 6 S at 2.39 to 2.71 Å and 1/4 has 6 S (3 at 2.41 and 3 at 2.73 Å).", "Band gap (vdW-DF2): 0.26 eV, indirect, from X to Γ. Both edges belong to the minority spin. The least direct gap within one spin is 0.31 eV, at a point near k = (0.78, 0.52, 0.2). Here k is in the reciprocal axes of the conventional cell."]}, "run_times": {"this_calculation": ["VASP, vdW-DF2 single point, 21 runs (13 atoms): from 51 s (5×5×5 k-mesh, spin-polarised, light settings) to 3.3 min (4×4×4 k-mesh, spin-polarised, light settings) on 16 vCPUs, summing to 38 min.", "VASP, vdW-DF2 single point, 6 runs (26 atoms, spin-polarised): from 2.6 min (49 k-points, light settings) to 6.7 min (64 k-points, light settings) on 32 vCPUs, summing to 22 min.", "The learned potential PET-OMat, finite-difference Hessian to precondition DFT's relaxation, 3 runs (13 atoms): 8 to 13 s each on 4 vCPUs (AMD EPYC), summing to 30 s.", "VASP, vdW-DF2 relaxation, 3 runs (13 atoms, spin-polarised): from 5.0 min (5×5×5 k-mesh, 4 steps) to 13 min (108 k-points, 7 steps) on 16 vCPUs, summing to 28 min.", "VASP, vdW-DF2 single point with band energies (13 atoms, 108 k-points, bands at 103 k-points, spin-polarised): 6.8 min on 16 vCPUs (AMD EPYC).", "Together these used 31 vCPU-hours."]}}